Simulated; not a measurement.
{"formula": "C18H32CuN2O8P2", "space_group": "P-1", "property": "band gap", "method": {"name": "HSE06, without phonons or spin–orbit coupling", "program": "dft", "known_error": "In our tests on nine magnetic oxides of copper, HSE06's gap was always wider than the measured one, by 1.4 eV on average."}, "notes": ["The least direct gap is taken within one spin.", "Excitations within a partly filled d shell can absorb light far below this gap.", "Coordinates of k are in the reciprocal axes of the conventional cell.", "The remaining notes are on the crystal's structure and ground state.", "r²SCAN binds monovalent Cu in oxides too weakly against divalent Cu and the metal, by about 0.1 eV for each Cu atom in our test against measurement. So it makes Cu₂O unstable against CuO and Cu, though the real one is stable.", "r²SCAN+rVV10 can choose the wrong magnetic order, or give one to a crystal that really has none."], "caution": "The crystal's structure or ground state is in some doubt; see the notes after the results.", "values": {"band_gap_eV": 3.7, "gap_type": "indirect", "valence_top_at": "zone-boundary point k = (0, 0, 0.5)", "conduction_bottom_at": "zone-boundary point k = (0.5, 0, 0.5)", "least_direct_gap_eV": 3.75, "least_direct_gap_at": "zone-boundary point k = (0.5, 0.5, 0.5)", "sizes_of_the_largest_moments_within_atomic_spheres_μB": {"Cu": 0.77}}, "structure": {"cell": {"a": 6.625, "b": 9.015, "c": 9.696, "alpha": 79.07, "beta": 83.19, "gamma": 74.16}, "sites": [["N", "2i", 0.1881, 0.9877, 0.8234], ["H", "2i", 0.0251, 0.0739, 0.2769], ["H", "2i", 0.017, 0.493, 0.8003], ["H", "2i", 0.0305, 0.4927, 0.6172], ["H", "2i", 0.0076, 0.2834, 0.0528], ["H", "2i", 0.0858, 0.3136, 0.7353], ["H", "2i", 0.1809, 0.9335, 0.4931], ["H", "2i", 0.1759, 0.7538, 0.3913], ["H", "2i", 0.2472, 0.2473, 0.0105], ["H", "2i", 0.2713, 0.5676, 0.493], ["H", "2i", 0.3324, 0.3303, 0.3896], ["H", "2i", 0.3559, 0.3347, 0.2056], ["H", "2i", 0.3506, 0.9465, 0.3065], ["H", "2i", 0.3597, 0.4612, 0.9375], ["H", "2i", 0.4247, 0.0429, 0.9078], ["H", "2i", 0.448, 0.6568, 0.3787], ["H", "2i", 0.452, 0.6148, 0.7128], ["Cu", "1a", 0, 0, 0], ["C", "2i", 0.0144, 0.5669, 0.2795], ["C", "2i", 0.1237, 0.9571, 0.7086], ["C", "2i", 0.248, 0.5632, 0.273], ["C", "2i", 0.2414, 0.9611, 0.581], ["C", "2i", 0.2889, 0.6404, 0.3908], ["C", "2i", 0.3803, 0.3935, 0.2885], ["C", "2i", 0.3753, 0.0196, 0.8137], ["C", "2i", 0.4358, 0.9973, 0.5678], ["C", "2i", 0.4981, 0.9744, 0.3103], ["P", "2i", 0.315, 0.6735, 0.1038], ["O", "2i", 0.1403, 0.2024, 0.0669], ["O", "2i", 0.2231, 0.8466, 0.1079], ["O", "2i", 0.2473, 0.6123, 0.9861], ["O", "2i", 0.4367, 0.3554, 0.9074]], "relaxed_in": "r²SCAN+rVV10", "starting_structure": "a measured one from the Crystallography Open Database"}, "ground_state": {"method": "r²SCAN+rVV10", "program": "dft", "energy_above_hull_meV_per_atom": 127, "band_gap_eV": 1.84, "magnetic_order": "ferromagnetic", "kind_of_order_is_decided_in_this_method": false}, "notes_on_the_results": {"notes": ["Both edges belong to the majority spin.", "The remaining notes are on the crystal's structure and ground state.", "Its volume ends 5% smaller than in the measured structure from which it began. The calculation leaves out thermal and zero-point expansion.", "The magnetic order is undecided, since the lowest states are too close to rank with confidence."]}, "run_times": {"this_property": ["HSE06 single point with band energies (63 atoms, 18 k-points, bands at 8 k-points, spin-polarised): 77 s on 32 vCPUs (AMD EPYC)."]}}